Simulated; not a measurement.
{"formula": "Cs2Mn(SO4)F3", "space_group": "P2_1/c", "property": "magnetic ground state among collinear orders", "method": {"name": "r²SCAN+U (U = 1.7 eV on Mn)", "program": "dft", "known_error": "On oxides and halides with a U in our tests, it told rightly whether a magnet has a net moment or is an antiferromagnet in 158 of 184, missed measured ordered moments by 0.3 μB on average, and gave an order to 10 of 11 that really have none. Its competing phases and elements may have used any of our builds. Put on one zero, their energies agreed within 0.13 meV per atom in nine of ten, but about one magnetic run in fifty ended in another state."}, "notes": ["The moments are spins alone, and a site's is that within a sphere whose radius is about 0.4 of its atom's shortest bond.", "A label such as Mn1 counts that element's sites, in the structure's order.", "In our tests on oxides, the gap in r²SCAN with a U missed measured ones by 0.5 eV on average, and was about as often too wide as too narrow."], "caution": "Some of these results are doubtful; see the notes after them.", "structure": {"cell": {"a": 7.427, "b": 11.654, "c": 9.235, "beta": 92.79}, "sites": [["Cs", "4e", 0.2061, 0.1859, 0.3282], ["Cs", "4e", 0.286, 0.6879, 0.8208], ["Mn", "2a", 0, 0, 0], ["Mn", "2b", 0.5, 0, 0], ["S", "4e", 0.2519, 0.0023, 0.7066], ["O", "4e", 0.1048, 0.0492, 0.7936], ["O", "4e", 0.1856, 0.5924, 0.1149], ["O", "4e", 0.3303, 0.0954, 0.6244], ["O", "4e", 0.3965, 0.5491, 0.3102], ["F", "4e", 0.0254, 0.6529, 0.4627], ["F", "4e", 0.2378, 0.0042, 0.0906], ["F", "4e", 0.482, 0.1519, 0.9517]], "relaxed_in": "r²SCAN+U (U = 1.7 eV on Mn)", "starting_structure": "a measured one from the Crystallography Open Database"}, "values": {"magnetic_order": "antiferromagnetic", "kind_of_order_is_decided_in_this_method": true, "net_moment_μB_per_formula_unit": 0.0, "site_moments_μB": {"Mn1": [3.24, -3.24], "Mn2": [3.27, -3.27]}, "list_of_orders": [{"order": "the ground state's order (spins opposed in all of the Mn1–Mn2 pairs at 3.71 Å and 2/3 of the Mn1–Mn1 pairs at 7.43 Å)", "energy_meV_per_magnetic_atom": -3.4}, {"order": "spins opposed in all of the Mn1–Mn2 pairs at 3.71 Å and none of the Mn1–Mn1 pairs at 7.43 Å", "energy_meV_per_magnetic_atom": -3.4}, {"order": "spins opposed in all of the Mn1–Mn2 pairs at 3.71 Å and 1/3 of the Mn1–Mn1 pairs at 7.43 Å", "energy_meV_per_magnetic_atom": -3.4}, {"order": "parallel spins", "energy_meV_per_magnetic_atom": 0}]}, "ground_state": {"method": "r²SCAN+U", "program": "dft", "energy_above_hull_meV_per_atom": 0}, "notes_on_the_results": {"notes": ["By their coarse meshes of k-points, the list's energies can be several meV off.", "Spins are opposed in all of the Mn1–Mn2 pairs at 3.71 Å. The spins form alternating (110) layers, 3.1 Å apart.", "This is the lowest state found from 13 collinear starts. The list's distances and energies, per Mn, are from rougher runs with fewer k-points, on the structure relaxed from parallel spins. With the two compared states relaxed and with the full k-points, this state lies 4.0 meV per Mn below parallel spins. The list leaves out further states, from −1.7 up.", "The electrons with a U may settle in several states, and this is the lowest that a search found in this cell."]}}